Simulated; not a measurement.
{"series": "Ions by the loss of L from Ir(EtCp)L (L neutral), in the gas", "what_changes": "the ligand L", "about": "These values are gathered from the members' own records, and the series may have further members that aren't given here. A pair of members is compared in the methods that have both. The methods disagree on it if two put it in opposite orders, each by more than any stated margin, and it's otherwise too close to tell if one is within that margin. Signs are counted likewise. A percentage is null where the mean size is within the margin. Agreement between methods doesn't show that they're right.", "quantities": [{"quantity": "the threshold at 0 K of dissociative ionisation, in eV", "methods_and_checks": ["A threshold is the least energy that an electron has to bring for the parts at rest, with no barrier or resonance calculated, and a negative one means that the step gives out energy. Single points in PySCF, in a triple-zeta basis with diffuse functions (quadruple zeta for CCSD(T)), on ωB97X-D3(BJ) structures, with a shared spin–orbit shift and, unless the value is vertical, zero-point energy. A member may never have been made. Each ion has the lowest form that any start reached. Other isomers weren't searched for, and may lie lower. The check that follows covers only the members that are marked as within it. On 16 measured thresholds of dissociative ionisation (of halomethanes, three hydrides and three carbonyls), ωB97M-V is off by a mean of 0.25 eV (2.1%), which passes the limit of 3% that was set beforehand, as do its trends."], "members": [{"member": "e⁻ + Ir(EtCp)(cod) → Ir(EtCp)⁺ + cod + 2 e⁻ (L = cod, 1,5-cyclooctadiene)", "ωB97M-V": 11.39, "PBE0-D3(BJ)": 11.57, "r²SCAN-D4": 11.64, "B2GP-PLYP-D3(BJ)": 11.82}, {"member": "e⁻ + Ir(EtCp)(C2H4) → Ir(EtCp)⁺ + C2H4 + 2 e⁻ (L = C2H4, ethylene)", "ωB97M-V": 9.13, "PBE0-D3(BJ)": 9.32, "r²SCAN-D4": 9.43, "B2GP-PLYP-D3(BJ)": 9.36}, {"member": "e⁻ + Ir(EtCp)(CO) → Ir(EtCp)⁺ + CO + 2 e⁻ (L = CO, carbonyl)", "note": "The singlet of Ir(EtCp)(CO) lies too close to its triplet to be sure of its spin.", "ωB97M-V": 8.97, "PBE0-D3(BJ)": 9.37, "r²SCAN-D4": 9.69, "B2GP-PLYP-D3(BJ)": 9.25}], "agreement": {"margin": 0.05, "all methods": {"on_each_member's_sign": {"agree": 3, "disagree": 0}, "on_each_pair's_order": {"agree": 2, "disagree": 1}}, "PBE0-D3(BJ) against ωB97M-V": {"on_each_member's_sign": {"agree": 3, "disagree": 0}, "on_each_pair's_order": {"agree": 2, "disagree": 0, "too_close_to_tell": 1}, "mean_difference": 0.257, "mean_absolute_difference_as_percent_of_the_mean_size": 2.6, "mean_absolute_difference_in_changes_between_members_as_percent_of_their_mean_size": 9.1}, "r²SCAN-D4 against ωB97M-V": {"on_each_member's_sign": {"agree": 3, "disagree": 0}, "on_each_pair's_order": {"agree": 2, "disagree": 1}, "mean_difference": 0.423, "mean_absolute_difference_as_percent_of_the_mean_size": 4.3, "mean_absolute_difference_in_changes_between_members_as_percent_of_their_mean_size": 19.4}, "B2GP-PLYP-D3(BJ) against ωB97M-V": {"on_each_member's_sign": {"agree": 3, "disagree": 0}, "on_each_pair's_order": {"agree": 3, "disagree": 0}, "mean_difference": 0.313, "mean_absolute_difference_as_percent_of_the_mean_size": 3.2, "mean_absolute_difference_in_changes_between_members_as_percent_of_their_mean_size": 8.3}}}, {"quantity": "the threshold at 0 K of dissociative attachment, with the electron on what remains, in eV", "methods_and_checks": ["A threshold is the least energy that an electron has to bring for the parts at rest, with no barrier or resonance calculated, and a negative one means that the step gives out energy. Single points in PySCF, in a triple-zeta basis with diffuse functions (quadruple zeta for CCSD(T)), on ωB97X-D3(BJ) structures, with a shared spin–orbit shift and, unless the value is vertical, zero-point energy. A member may never have been made. Each ion has the lowest form that any start reached. Other isomers weren't searched for, and may lie lower. Thresholds of attachment aren't checked against measurements."], "members": [{"member": "e⁻ + Ir(EtCp)(cod) → Ir(EtCp)⁻ + cod (L = cod, 1,5-cyclooctadiene)", "ωB97M-V": 4.13, "PBE0-D3(BJ)": 4.28, "r²SCAN-D4": 4.1, "B2GP-PLYP-D3(BJ)": 4.59}, {"member": "e⁻ + Ir(EtCp)(C2H4) → Ir(EtCp)⁻ + C2H4 (L = C2H4, ethylene)", "ωB97M-V": 1.88, "PBE0-D3(BJ)": 2.03, "r²SCAN-D4": 1.88, "B2GP-PLYP-D3(BJ)": 2.13}, {"member": "e⁻ + Ir(EtCp)(CO) → Ir(EtCp)⁻ + CO (L = CO, carbonyl)", "note": "The singlet of Ir(EtCp)(CO) lies too close to its triplet to be sure of its spin.", "ωB97M-V": 1.72, "PBE0-D3(BJ)": 2.07, "r²SCAN-D4": 2.15, "B2GP-PLYP-D3(BJ)": 2.02}], "agreement": {"margin": 0.05, "all methods": {"on_each_member's_sign": {"agree": 3, "disagree": 0}, "on_each_pair's_order": {"agree": 2, "disagree": 1}}, "PBE0-D3(BJ) against ωB97M-V": {"on_each_member's_sign": {"agree": 3, "disagree": 0}, "on_each_pair's_order": {"agree": 2, "disagree": 0, "too_close_to_tell": 1}, "mean_difference": 0.217, "mean_absolute_difference_as_percent_of_the_mean_size": 8.4, "mean_absolute_difference_in_changes_between_members_as_percent_of_their_mean_size": 8.3}, "r²SCAN-D4 against ωB97M-V": {"on_each_member's_sign": {"agree": 3, "disagree": 0}, "on_each_pair's_order": {"agree": 2, "disagree": 1}, "mean_difference": 0.133, "mean_absolute_difference_as_percent_of_the_mean_size": 6.0, "mean_absolute_difference_in_changes_between_members_as_percent_of_their_mean_size": 19.1}, "B2GP-PLYP-D3(BJ) against ωB97M-V": {"on_each_member's_sign": {"agree": 3, "disagree": 0}, "on_each_pair's_order": {"agree": 3, "disagree": 0}, "mean_difference": 0.337, "mean_absolute_difference_as_percent_of_the_mean_size": 13.1, "mean_absolute_difference_in_changes_between_members_as_percent_of_their_mean_size": 8.7}}}]}